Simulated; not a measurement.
{"formula": "FeCo3", "space_group": "I4/mmm", "property": "optical response and colour of a metal", "method": {"name": "r²SCAN", "program": "dft", "known_error": "In our tests on 21 metals, its reflectance near 633 nm missed the measured one by 4 percentage points in the median, but by 19 to 28 in copper, TiN and AuAl₂, and in an earlier test by 38 in VN."}, "notes": ["The spectrum is that of independent particles, without local fields or spin–orbit coupling. The free electrons' damping isn't calculated, but taken as 0.1 eV. The transitions between bands are smeared by 0.1 eV, and their lifetimes, which would smooth peaks and dips, are left out.", "A reflectance is a flat surface's at normal incidence, and the colour is that of its mirror reflection in daylight. They and ε are means over polarisations. The film is free-standing and has that mean ε, and the sunlight is AM1.5G. The sphere is far smaller than the wavelength, and a value for a range is a mean over photon energy. The dip is the lowest clear local minimum from 390 to 750 nm, and its place is only rough.", "These are the figures of the magnetic order that is given, and can change much with that order. The plasma energy and colour can be far off if the moments are false.", "The lowest plasmon is taken as the first energy at which ε₁ rises through zero with an ε₂ under 2, or under 5 if that zero is sharp. The strongest peak of energy loss can lie far higher. Over 8 eV ε₁ often grazes zero, so the plasmon can be many eV wide, and another zero could have counted. Its energy hasn't been tested against measurement.", "The remaining notes are on the crystal's structure and ground state.", "r²SCAN puts the magnetic metals Cr, Fe and Co too low in energy beside many of their compounds, so one that has been made can seem unstable, most of all where that element is among its competing phases.", "r²SCAN can give a metal moments that are too large, or that the real one lacks, and can choose the wrong order."], "structure": {"cell": {"a": 3.529, "c": 14.196}, "sites": [["Fe", "4e", 0, 0, 0.1234], ["Co", "4c", 0, 0.5, 0], ["Co", "4d", 0, 0.5, 0.25], ["Co", "4e", 0, 0, 0.3734]], "relaxed_in": "r²SCAN", "starting_structure": "a calculated one from the Alexandria database"}, "values": {"unscreened_plasma_energy_of_free_electrons_eV": 7.01, "least_unscreened_plasma_energy_over_polarisations_eV": 6.79, "polarisation_of_plasmon_and_onset": "none, as they are those of the mean ε", "lowest_plasmon_eV": 12.23, "interband_onset_eV": null, "reflectance_percent": {"450 nm": 56, "550 nm": 64, "633 nm": 65, "650 nm": 65}, "permittivity_at_633_nm": {"ε1": -9.5, "ε2": 23}, "dip_in_reflectance": {"wavelength_nm": 400, "reflectance_percent": 51}, "interband_ε2": {"0.5 eV": 36, "0.75 eV": 27, "1 eV": 29, "1.25 eV": 26, "1.5 eV": 23, "2 eV": 22, "3 eV": 14, "5 eV": 4.6}, "plasmonic_quality_−ε1/ε2_at_633_nm": 0.41, "colour_CIELAB": {"L*": 83, "a*": -1, "b*": 6, "C*": 6}, "sunlight_absorbed_by_an_opaque_piece_percent": 32, "daylight_through_a_10_nm_film_percent": 20, "width_of_hyperbolic_range_eV": 0.0, "absorption_of_a_small_sphere_in_water_um2_per_um3": {"400 to 700 nm": 15, "700 to 1350 nm": 4.3}, "mean_interband_ε2_from_800_to_2500_nm": 28}, "ground_state": {"method": "r²SCAN", "program": "dft", "energy_above_hull_meV_per_atom": 101, "magnetic_order": "ferromagnetic"}, "notes_on_the_results": {"notes": ["The free electrons' plasma energy is 7.01 eV (7.1 across c and 6.8 along c). With the transitions between bands, the lowest plasmon lies at 12.23 eV, where the mean ε₁ rises through zero and ε₂, with the free electrons' part, is 1.7.", "Up to 8 eV, the mean ε₂ of the transitions between bands has local peaks of 16 at 3.5 eV and 5.4 at 7.4 eV. It is already over 1 at 0.3 eV, the lowest energy that is looked at, so no onset is given. A clear window, in which it stays under 1 just above the plasmon, is looked for only where the plasmon lies under 5 eV.", "The absorption of a small sphere of it in water has no strong, clear peak between 0.5 and 5 eV, but rises to 105 μm² per μm³ by 5 eV. The sphere's plasmon needs ε₁ near −3.5 and a small ε₂.", "From 6.97 eV to 7.13 eV, ε₁ is negative for one polarisation and positive for another. But to count as hyperbolic it has to be larger in size than ε₂ in both, and no such range is 0.05 eV wide. Within that stretch it comes nearest at 7.04 eV, where ε is −0.28 + 4.3i across c and 0.09 + 4.2i along c."]}, "run_times": {"this_property": ["r²SCAN single point with independent-particle optics (8 atoms, 1,125 k-points, 70 empty bands, spin-polarised): 53 min on 4 vCPUs (AMD EPYC)."]}}